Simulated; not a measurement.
{"formula": "Sr3RuO6", "space_group": "R-3", "property": "surface energy and work function", "of": {"face": "(1 0 -1 1)", "terminations": ["SrO, with O at 0.15 Å beneath it as cut", "O, with Sr at 0.09 Å beneath it as cut"]}, "method": {"name": "r²SCAN on a slab", "program": "dft", "known_error": "In our r²SCAN tests on four faces of Fe and Ni, work functions were 0.25 to 1.0 eV too low, and Fe's mean surface energy matched measurement; other magnets' are untested."}, "notes": ["The slab was started in the crystal's magnetic order, and no other was tried at the face.", "The surface stress is rough: in our test on one face of a metal, it went from 0.8 to 1.9 N/m with the mesh and the thickness.", "The moments are sizes, for each element's outermost atoms, however deep those lie. Each is within a sphere whose radius is about 0.4 of its atom's shortest bond, so a change in that bond at the face changes the value by that alone.", "The cut breaks 12.9 Sr–O (2.46 to 2.56 Å) and 2.2 Ru–O (1.93 Å) bonds per nm², for the two new faces together.", "The slab's two sides differ, so its energy and stress are their means, and any pair of numbers is in the order of the terminations.", "The slab is bare and stoichiometric. A learned potential (PET-OMat) chose its cut and starting positions, from which r²SCAN relaxed it, with its middle held. A reconstruction may have been missed, and no other thickness was tried.", "The remaining notes are on the crystal's structure and ground state.", "Without a U, r²SCAN can turn an insulating oxide or halide with moments into a metal.", "r²SCAN can give a metal moments that are too large, or that the real one lacks, and can choose the wrong order."], "caution": "Some of these results are doubtful; see the notes after them.", "structure": {"cell": {"a": 9.814, "c": 11.336}, "sites": [["Sr", "18f", 0.0414, 0.2696, 0.2021], ["Ru", "3a", 0, 0, 0], ["Ru", "3b", 0, 0, 0.5], ["O", "18f", 0.0256, 0.1755, 0.4061], ["O", "18f", 0.0266, 0.1728, 0.9018]], "relaxed_in": "r²SCAN", "starting_structure": "a calculated one from the Alexandria database", "slab": {"atoms": 40, "thickness_A": 13.6, "surface_cell": {"a": 6.81, "b": 6.81, "gamma": 92.2}}}, "values": {"mean_surface_energy_J_per_m2": 0.84, "work_function_eV": [3.61, 4.02], "mean_tensile_surface_stress_averaged_over_directions_N_per_m": -0.1, "outer_atoms_move_out_from_slab_middle_A": [{"O": -0.3, "Sr": -0.24}, {"O": -0.15}], "moment_within_spheres_of_topmost_atoms_μB": [{"Ru": 0.87}, {"Ru": 0.51}], "their_moment_within_spheres_in_the_crystal_μB": [{"Ru": 1.18}, {"Ru": 1.05}]}, "ground_state": {"method": "r²SCAN", "program": "dft", "energy_above_hull_meV_per_atom": 49, "magnetic_order": "ferromagnetic"}, "notes_on_the_results": {"notes": ["Relaxing moves O atoms by up to 1.0 Å, so the values are of a face that has rearranged, and may no longer end as it was cut.", "Another cut of this face gives 0.8 J/m², as the mean of its two sides.", "The remaining notes are on the crystal's structure and ground state.", "The crystal lies 49 meV per atom above another structure of this formula, one built by analogy with a form of Sr₃WO₆, in space group P1.", "The Ru ions lie on a symmetry axis and, by a rough count from the net moment, may have their d level partly filled. Uniform strains that split it led to no clearly lower state, but no run started from a Jahn–Teller distortion that alternates from ion to ion. So r²SCAN could have missed a gap that needs such a distortion, or an order of the orbitals or charges.", "The ground state leaves out spin–orbit coupling, which is strong on Ru, and can change or remove the moments, and with them the order and any gap."]}, "run_times": {"this_property": ["The learned potential PET-OMat, first guess at the structure, which DFT may not use (20 atoms): 8 s on 4 vCPUs (AMD EPYC).", "The learned potential PET-OMat, screening and relaxations of candidate slabs, 4 runs: from 1.7 min (at most 96 atoms, 1 face) to 4.8 min (at most 170 atoms, 2 faces) on 16 vCPUs, summing to 15 min.", "r²SCAN relaxation in a fixed cell, 4 runs (spin-polarised, cell with vacuum): from 4.9 min (40 atoms, 36 k-points, 6 steps) to 8.4 min (60 atoms, 24 k-points, 12 steps) on 16 vCPUs (AMD EPYC), summing to 25 min.", "r²SCAN single point, 7 runs (spin-polarised): from 1.9 min (20 atoms, 640 k-points) to 8.6 min (100 atoms, 24 k-points, cell with vacuum) on 16 vCPUs (AMD EPYC), summing to 31 min.", "Together these used 19 vCPU-hours.", "These runs were for 4 cuts of its faces together."]}}